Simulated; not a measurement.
{"formula": "CaAu6", "space_group": "C2/c", "property": "electric field gradients and quadrupole couplings", "method": {"name": "r²SCAN", "program": "dft", "known_error": "These runs use's own PAW data, which differ from the ground state's."}, "notes": ["The gradients are for atoms at rest. Vzz is the tensor's principal value of largest size. A coupling is the size of eQVzz/h, for the isotope's tabulated quadrupole moment Q (Stone, IAEA, INDC(NDS)-0833, 2021). A site's number counts its element's sites in the structure's order.", "Spin–orbit coupling is left out, which can move the gradients at and beside Au. In our tests it moved some heavy elements' by next to nothing, and Bi's in Bi₂Se₃ by over half."], "caution": "Some of these results are doubtful; see the notes after them.", "values": {"sites": {"Ca": {"Vzz_1e21_V_per_m2": 1.57, "asymmetry": 0.17, "isotope": "43Ca", "quadrupole_coupling_size_MHz": 1.55, "highest_NQR_line_MHz": 0.33}, "Au1": {"Vzz_1e21_V_per_m2": -16.0, "asymmetry": 0.49, "Vzz_axis": "at 24° to its shortest bond (to Au)", "isotope": "197Au", "quadrupole_coupling_size_MHz": 211, "highest_NQR_line_MHz": 110}, "Au2": {"Vzz_1e21_V_per_m2": 13.5, "asymmetry": 0.87, "Vzz_axis": "at 88° to its shortest bond (to Au)", "isotope": "197Au", "quadrupole_coupling_size_MHz": 178, "highest_NQR_line_MHz": 99.6}, "Au3": {"Vzz_1e21_V_per_m2": -20.3, "asymmetry": 0.51, "Vzz_axis": "at 29° to its shortest bond (to Au)", "isotope": "197Au", "quadrupole_coupling_size_MHz": 268, "highest_NQR_line_MHz": 140}}}, "structure": {"cell": {"a": 7.772, "b": 7.822, "c": 9.131, "beta": 101.03}, "sites": [["Ca", "4e", 0, 0.1914, 0.25], ["Au", "8f", 0.0985, 0.4338, 0.6347], ["Au", "8f", 0.1515, 0.1825, 0.87], ["Au", "8f", 0.1964, 0.0778, 0.5825]], "relaxed_in": "r²SCAN", "starting_structure": "a calculated one from the Open Quantum Materials Database"}, "ground_state": {"method": "r²SCAN", "program": "dft", "energy_above_hull_meV_per_atom": 0, "magnetic_order": "none"}, "notes_on_the_results": {"notes": ["By Löwdin's projections in the DFT code, Au1's d orbitals hold 9.75 electrons, and dxy + dx²−y² − (dxz + dyz)/2 − dz² is +0.03, with z along the axis of Vzz; Au2's d orbitals hold 9.74 electrons, and dxy + dx²−y² − (dxz + dyz)/2 − dz² is −0.02, with z along the axis of Vzz; Au3's d orbitals hold 9.77 electrons, and dxy + dx²−y² − (dxz + dyz)/2 − dz² is +0.03, with z along the axis of Vzz. These counts move charge from anions to cations, so they compare only between sites with like neighbours, and to about 0.03 electron. A positive imbalance makes Vzz more positive, but uneven p orbitals, which aren't counted, often outweigh it.", "The gradient at Au1, Au2 and Au3 is less sure than the known error says. Those of linear gold(I) were 11 to 38% too small, and those of square-planar gold(III) up to 1.9 mm/s off, most of all where the measured one is near zero.", "At Ca, a coarser mesh of k-points may change the gradient by up to a quarter, or by 0.04 × 10²¹ V/m² where it is small.", "Where the asymmetry is near 1, Vzz's sign and axis say little."]}, "run_times": {"this_property": ["r²SCAN single point with electric field gradients (14 atoms, 640 k-points): 68 s on 16 vCPUs (Intel Xeon).", "r²SCAN single point with electric field gradients on a coarser k-mesh as a check (14 atoms, 384 k-points): 2.2 min on 4 vCPUs (Intel Xeon).", "r²SCAN single point (14 atoms, 384 k-points): 32 s on 16 vCPUs (AMD EPYC).", "Together these used 36 vCPU-minutes."]}}